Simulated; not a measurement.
{"formula": "Li3(SO3)(OH)", "space_group": "P2_1/m", "property": "effective masses", "method": {"name": "r²SCAN+rVV10 without spin–orbit coupling or phonons, as the bare bands' conductivity masses, averaged over each edge's carriers at 300 K", "program": "The DFT code and BoltzTraP2 26.3.1", "known_error": "We have no test on bands as narrow as its holes', whose masses depend strongly on the functional, and whose real carriers often hop as small polarons, while in our tests the electrons' masses of 12 semiconductors were 8% off HSE06's."}, "notes": ["A carrier's mass is the harmonic mean over directions.", "The distance to the next band is the least at one k-point, among the states within 0.1 eV of the edge.", "Coordinates of k are in the reciprocal axes of the conventional cell.", "The remaining notes are on the crystal's structure and ground state.", "The gap in r²SCAN+rVV10 is typically 20 to 30% too narrow, by our tests."], "values": {"electron_mass_mₑ": 1.3, "electron_masses_by_direction_mₑ": {"at 9° from [10−1]": 0.98, "along b": 1.1, "at 21° from the normal to the bc plane": 3.7}, "electron_density_of_states_mass_mₑ": 2.3, "effective_density_of_conduction_states_at_300_K_per_cm3": 8.9e+19, "conduction_bottom_at": "near k = (0.35, 0, −0.1)", "distance_to_the_next_conduction_band_eV": 0.27, "hole_mass_mₑ": 3.6, "hole_masses_by_direction_mₑ": {"at 2° from c": 2.4, "along b": 2.9, "at 2° from the normal to the bc plane": 16}, "hole_density_of_states_mass_mₑ": 5.2, "effective_density_of_valence_states_at_300_K_per_cm3": 2.9e+20, "valence_top_at": "zone-boundary point k = (0, 0, 0.5)", "distance_to_the_next_valence_band_eV": 0.35}, "structure": {"cell": {"a": 5.082, "b": 6.122, "c": 6.298, "beta": 112.61}, "sites": [["Li", "2e", 0.0502, 0.25, 0.2345], ["Li", "4f", 0.38, 0.5093, 0.661], ["H", "2e", 0.5291, 0.25, 0.0242], ["S", "2e", 0.9553, 0.25, 0.7904], ["O", "2e", 0.1862, 0.25, 0.6907], ["O", "2e", 0.6645, 0.25, 0.1809], ["O", "4f", 0.2315, 0.5509, 0.3202]], "relaxed_in": "r²SCAN+rVV10", "starting_structure": "a calculated one from the Open Quantum Materials Database"}, "ground_state": {"method": "r²SCAN+rVV10", "program": "dft", "energy_above_hull_meV_per_atom": 41, "magnetic_order": "none"}, "run_times": {"this_property": ["r²SCAN+rVV10 single point with band energies, 5 runs (18 atoms, 48 k-points): from 8 s (bands at 90 k-points) to 12 s (bands at 258 k-points) on 16 vCPUs (Intel Xeon), summing to 47 s.", "r²SCAN+rVV10 single point with band energies (18 atoms, 48 k-points, bands at 2 k-points): 9 s on 4 vCPUs (Intel Xeon).", "BoltzTraP2, band interpolation and Boltzmann transport (18 atoms, 4 bands, 595 irreducible k-points): 7 s on 4 vCPUs (AMD EPYC).", "Together these used 14 vCPU-minutes."]}}